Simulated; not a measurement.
{"formula": "C5N2S3Cl3", "space_group": "P2_1/c", "property": "electric field gradients and quadrupole couplings", "method": {"name": "r²SCAN+rVV10", "program": "dft", "known_error": "In our tests on 74 crystals, none a known magnet or with a U, 83 quadrupole couplings lay typically 10% from the measured ones, but small ones can be far off, and in four salts with nearly degenerate d orbitals Fe's Mössbauer splittings were mostly 1.6 to 3 times too large."}, "notes": ["The gradients are for atoms at rest. Vzz is the tensor's principal value of largest size. A coupling is the size of eQVzz/h, for the isotope's tabulated quadrupole moment Q (Stone, IAEA, INDC(NDS)-0833, 2021). A site's number counts its element's sites in the structure's order.", "The gradients are those of the magnetic state, whose order, uneven filling of the orbitals or slight distortion can give a site a gradient or an asymmetry that the structure's symmetry forbids. Where it makes a site's atoms differ, the largest is given. An NQR line leaves out the hyperfine field of that order, which would split it.", "The remaining notes are on the crystal's structure and ground state.", "r²SCAN+rVV10 can choose the wrong magnetic order, or give one to a crystal that really has none."], "caution": "Some of these results are doubtful; see the notes after them.", "values": {"sites": {"C1": {"Vzz_1e21_V_per_m2": 1.63, "asymmetry": 0.03}, "C2": {"Vzz_1e21_V_per_m2": 2.0, "asymmetry": 0.88}, "C3": {"Vzz_1e21_V_per_m2": -1.38, "asymmetry": 0.06}, "C4": {"Vzz_1e21_V_per_m2": 3.07, "asymmetry": 0.08}, "C5": {"Vzz_1e21_V_per_m2": -1.89, "asymmetry": 0.91}, "N1": {"Vzz_1e21_V_per_m2": -6.65, "asymmetry": 0.73, "isotope": "14N", "quadrupole_coupling_size_MHz": 3.29, "highest_NQR_line_MHz": 3.07}, "N2": {"Vzz_1e21_V_per_m2": -6.09, "asymmetry": 0.91, "isotope": "14N", "quadrupole_coupling_size_MHz": 3.01, "highest_NQR_line_MHz": 2.94}, "S1": {"Vzz_1e21_V_per_m2": -20.0, "asymmetry": 0.89, "isotope": "33S", "quadrupole_coupling_size_MHz": 33.6, "highest_NQR_line_MHz": 18.9}, "S2": {"Vzz_1e21_V_per_m2": 21.8, "asymmetry": 0.79, "isotope": "33S", "quadrupole_coupling_size_MHz": 36.5, "highest_NQR_line_MHz": 20.1}, "S3": {"Vzz_1e21_V_per_m2": -25.1, "asymmetry": 0.94, "isotope": "33S", "quadrupole_coupling_size_MHz": 42.1, "highest_NQR_line_MHz": 24.0}, "Cl1": {"Vzz_1e21_V_per_m2": 35.4, "asymmetry": 0.09, "Vzz_axis": "towards a neighbouring C", "isotope": "35Cl", "quadrupole_coupling_size_MHz": 69.9, "highest_NQR_line_MHz": 35.0}, "Cl2": {"Vzz_1e21_V_per_m2": 36.5, "asymmetry": 0.06, "Vzz_axis": "towards a neighbouring C", "isotope": "35Cl", "quadrupole_coupling_size_MHz": 72.2, "highest_NQR_line_MHz": 36.1}, "Cl3": {"Vzz_1e21_V_per_m2": 36.5, "asymmetry": 0.15, "Vzz_axis": "towards a neighbouring C", "isotope": "35Cl", "quadrupole_coupling_size_MHz": 72.1, "highest_NQR_line_MHz": 36.2}}}, "structure": {"cell": {"a": 3.794, "b": 17.408, "c": 13.484, "beta": 92.43}, "sites": [["C", "4e", 0.0522, 0.1892, 0.448], ["C", "4e", 0.1186, 0.1147, 0.4113], ["C", "4e", 0.1188, 0.7491, 0.6038], ["C", "4e", 0.1844, 0.6744, 0.5712], ["C", "4e", 0.3605, 0.63, 0.6457], ["N", "4e", 0.2842, 0.0621, 0.4637], ["N", "4e", 0.4336, 0.6642, 0.7307], ["S", "4e", 0.2118, 0.1991, 0.5711], ["S", "4e", 0.2905, 0.7462, 0.2255], ["S", "4e", 0.4054, 0.0867, 0.5771], ["Cl", "4e", 0.0197, 0.5879, 0.2074], ["Cl", "4e", 0.066, 0.6379, 0.4568], ["Cl", "4e", 0.4826, 0.5366, 0.6276]], "relaxed_in": "r²SCAN+rVV10", "starting_structure": "a measured one from the Crystallography Open Database"}, "ground_state": {"method": "r²SCAN+rVV10", "program": "dft", "energy_above_hull_meV_per_atom": 261, "magnetic_order": "ferromagnetic", "kind_of_order_is_decided_in_this_method": false}, "notes_on_the_results": {"notes": ["By Löwdin's projections, Cl1's p orbital along the axis of Vzz holds 1.26 electrons, and the two across it 1.91 each on average; Cl2's p orbital along the axis of Vzz holds 1.25 electrons, and the two across it 1.92 each on average; Cl3's p orbital along the axis of Vzz holds 1.25 electrons, and the two across it 1.92 each on average. These counts move charge from anions to cations, so they compare only between sites with like neighbours, and to about 0.03 electron. In our tests such counts followed large changes of a gradient, but not always those of about 10%.", "Where the asymmetry is near 1, Vzz's sign and axis say little.", "The remaining notes are on the crystal's structure and ground state.", "The magnetic order is undecided, since a rougher run with opposed spins, which are slight within the atomic spheres, ended near or below parallel spins and wasn't followed up.", "In r²SCAN+rVV10, a gap as narrow as this crystal's is often half the real one, or less."]}, "run_times": {"this_property": ["r²SCAN+rVV10 single point with electric field gradients (52 atoms, 56 k-points, spin-polarised): 84 s on 16 vCPUs (Intel Xeon).", "r²SCAN+rVV10 single point (52 atoms, 56 k-points, spin-polarised): 3.5 min on 16 vCPUs (Intel Xeon).", "Together these used 78 vCPU-minutes."]}}